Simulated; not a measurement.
{"formula": "CuGaO2", "space_group": "R-3m", "property": "Seebeck coefficient against doping and temperature", "of": {"carriers": "electrons"}, "method": {"name": "Boltzmann equation at a constant relaxation time, on HSE06's bands with spin–orbit coupling, as our own script fitted them to its levels and r²SCAN's", "program": "The DFT code and BoltzTraP2 26.3.1", "known_error": "In our only tests with gaps over 1 eV in r²SCAN, on three oxides and TiCoSb, whose gaps reach 2.2 eV, it fell short of all 14 measured coefficients, typically by a third."}, "notes": ["BoltzTraP2 interpolated the bands from 488 k-points that symmetry leaves distinct, and misses further points near the edges by about 1 meV.", "Each mass is that of one parabolic band with as many electrons and the same conductivity or Seebeck coefficient.", "The values without an axis are for grains of all orientations side by side.", "While one sign of carrier conducts, the coefficient depends on how the relaxation time changes with energy, and not on its length. The second set of values has scattering in proportion to the density of states, which in doped crystals missed measurements by more, nearly always falling short, and sometimes had the wrong sign.", "The highest power factor is sought among the dopings of 10¹⁷ to 10²¹ per cm³ that give the coefficient the carriers' own sign, and leave the Fermi level within 0.5 eV of the gap.", "Doping only moves the Fermi level in the static crystal's bands, which is crude at 10²¹ per cm³. Phonon drag and polarons are left out, and whether the crystal can be so doped or so heated isn't calculated.", "The remaining notes are on the crystal's structure and ground state.", "r²SCAN puts Cu's and Ag's filled d levels too high, so such a compound's gap is typically 0.8 to 1.5 eV too narrow, and can close."], "caution": "Some of these results are doubtful; see the notes after them.", "structure": {"cell": {"a": 2.966, "c": 17.148}, "sites": [["Cu", "3a", 0, 0, 0], ["Ga", "3b", 0, 0, 0.5], ["O", "6c", 0, 0, 0.1079]], "relaxed_in": "r²SCAN", "starting_structure": "a calculated one from the Materials Project"}, "values": {"net_doping_per_cm3": [1e+18, 1e+19, 1e+20, 1e+21], "seebeck_coefficient_microvolt_per_K": {"300 K": [-398, -208, -65, null], "600 K": [-488, -293, -120, null], "900 K": [-542, -345, -162, null]}, "seebeck_coefficient_with_scattering_by_density_of_states_microvolt_per_K": {"300 K": [-349, -166, -42, null], "600 K": [-440, -246, -84, null], "900 K": [-492, -296, -119, null]}, "seebeck_coefficient_by_axis_microvolt_per_K": {"a": {"300 K": [-398, -207, -65, null], "600 K": [-487, -292, -119, null], "900 K": [-540, -343, -160, null]}, "c": {"300 K": [-399, -209, -67, null], "600 K": [-490, -294, -122, null], "900 K": [-544, -347, -164, null]}}, "conductivity_over_relaxation_time_1e18_per_ohm_m_s": {"300 K": [0.059, 0.59, 5.7, null], "600 K": [0.058, 0.57, 5.6, null], "900 K": [0.056, 0.56, 5.5, null]}, "conductivity_over_relaxation_time_by_axis_1e18_per_ohm_m_s": {"a": {"300 K": [0.053, 0.52, 5.0, null], "600 K": [0.051, 0.51, 4.9, null], "900 K": [0.049, 0.49, 4.8, null]}, "c": {"300 K": [0.072, 0.72, 7.0, null], "600 K": [0.071, 0.71, 7.0, null], "900 K": [0.07, 0.7, 6.9, null]}}, "fermi_level_above_the_conduction_band_bottom_eV": {"300 K": [-0.05, 0.02, 0.16, null], "600 K": [-0.16, -0.04, 0.14, null], "900 K": [-0.29, -0.11, 0.12, null]}, "conductivity_mass_in_electron_masses": {"300 K": [0.48, 0.48, 0.5, null], "600 K": [0.49, 0.49, 0.51, null], "900 K": [0.5, 0.5, 0.52, null]}, "seebeck_mass_in_electron_masses": {"300 K": [0.48, 0.48, 0.48, null], "600 K": [0.48, 0.48, 0.49, null], "900 K": [0.48, 0.48, 0.49, null]}, "highest_power_factor_over_relaxation_time_1e10_W_per_m_K2_s": {"300 K": 2.9, "600 K": 8.1, "900 K": 15}, "doping_at_that_power_factor_per_cm3": {"300 K": 3e+19, "600 K": 8e+19, "900 K": 2e+20}, "seebeck_coefficient_at_that_power_factor_microvolt_per_K": {"300 K": -133, "600 K": -132, "900 K": -133}, "gap_of_these_bands_eV": 2.43}, "ground_state": {"method": "r²SCAN", "program": "dft", "energy_above_hull_meV_per_atom": 0, "magnetic_order": "none"}, "notes_on_the_results": {"notes": ["The bands are r²SCAN's, corrected by a fit to HSE06's own levels at 76 k-points. Near the edges the fit misses a point that is left out of it by about 2 meV, on average.", "The bands have a gap of 2.43 eV, against a gap of 1.29 eV in r²SCAN with spin–orbit coupling.", "Within 0.3 eV of their bottom, the conduction bands have minima at Γ (one valley).", "A null Seebeck coefficient at one doping is where the Fermi level would lie over 0.5 eV beyond the gap, which wasn't calculated."]}, "run_times": {"this_property": ["r²SCAN+SOC single point with band energies, 7 runs (4 atoms, 256 k-points): from 8 s (bands at 28 k-points) to 18 s (bands at 148 k-points) on 4 vCPUs, summing to 91 s.", "Gaussian-process model of a hybrid's correction to the bands, 3 runs: 1 to 2 s each on 4 vCPUs (AMD EPYC), summing to 5 s.", "HSE06+SOC single point with band energies, 2 runs (4 atoms, 196 k-points, light settings): 6.0 min (bands at 28 k-points) and 7.9 min (bands at 20 k-points) on 16 vCPUs.", "BoltzTraP2, band interpolation and Boltzmann transport (4 atoms, 2 bands, 488 irreducible k-points): 14 s on 4 vCPUs (AMD EPYC).", "BoltzTraP2, band interpolation and search for valleys (4 atoms, 2 bands, 488 irreducible k-points): 11 s on 4 vCPUs (AMD EPYC).", "Together these used 3.8 vCPU-hours."]}}